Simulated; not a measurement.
{"formula": "TlBiCdCl6", "space_group": "P-31c", "property": "refractive index and optical absorption", "method": {"name": "r²SCAN+rVV10 by independent particles, moved to HSE06's gap, without excitons, local fields, phonons or spin–orbit coupling", "program": "dft", "known_error": "In our tests on 54 crystals with direct gaps over 1.2 eV, it missed the refractive index measured below the gap by 3% on average, while Abbe numbers were about a quarter too high, and absorption near the edge was often only half the measured."}, "notes": ["If p, d or f levels of Tl and Bi form a band edge, spin–orbit coupling mixes them, which can shrink the spread between polarisations.", "The onsets share the error of HSE06's gap. In our tests on ten halides of Tl or Pb, HSE06 without spin–orbit coupling missed the measured gap by 0.3 eV on average, either way.", "In our tests on five halides of Tl or Pb, HSE06's gap with the coupling was 0.4 to 1.0 eV narrower than the measured one.", "The remaining notes are on the crystal's structure and ground state.", "Without spin–orbit coupling, the gap in r²SCAN+rVV10 of a compound of Pb, Bi or Po can be far wider than the real one, as it is in PbTe and Bi₂Te₃.", "With spin–orbit coupling a gap in r²SCAN+rVV10 is usually too narrow, so it needn't be nearer the real one than the gap without."], "caution": "Some of these results are doubtful; see the notes after them.", "values": {"refractive_index_at_long_wavelengths": 1.95, "electronic_permittivity": 3.8, "refractive_index_at_589_nm": 2.02, "refractive_index_at_589_nm_by_polarisation": {"across c": 2.02, "along c": 2.0}, "birefringence_at_long_wavelengths": 0.017, "birefringence_at_589_nm": 0.017, "abbe_number": 20, "onset_of_direct_absorption_at_1_per_μm_eV": 4.37, "onset_above_band_gap_eV": 0.05, "onset_of_direct_absorption_at_10_per_μm_eV": 4.62, "direct_absorption_at_589_nm_per_μm": 0, "efficiency_of_an_ideal_solar_cell_0.5_μm_thick_by_direct_absorption_percent": 0.0}, "structure": {"cell": {"a": 6.959, "c": 13.287}, "sites": [["Tl", "2b", 0, 0, 0], ["Bi", "2c", "1/3", "2/3", 0.25], ["Cd", "2d", "2/3", "1/3", 0.25], ["Cl", "12i", 0.0096, 0.3785, 0.6343]], "relaxed_in": "r²SCAN+rVV10", "starting_structure": "a calculated one from the Alexandria database"}, "ground_state": {"method": "r²SCAN+rVV10", "program": "dft", "energy_above_hull_meV_per_atom": 31, "magnetic_order": "none"}, "notes_on_the_results": {"notes": ["Every transition is moved up by 0.49 eV, which makes the least direct gap 4.32 eV, as in HSE06. That is also its band gap.", "The transition across r²SCAN+rVV10's least direct gap, at Γ, is allowed: its Kane energy 2|p|²/m is 1.61 eV, as a mean over polarisations (0.00 across c and 4.8 along c).", "Some polarisation reaches 1 per μm at 4.32 eV, and at 4.53 eV all of them do, a spread of 0.21 eV. By axis, it is first reached at 4.53 eV across c and 4.32 eV along c.", "Up to 11 eV, the mean ε₂, smoothed by 0.1 eV, has peaks of 5.0 at 5.2 eV, 7.3 at 6.5 eV, 3.9 at 7.6 eV and 1.6 at 8.9 eV.", "Spin–orbit coupling, which is left out, narrows the least direct gap by 1.12 eV, and may move the onsets by as much."]}, "run_times": {"this_property": ["HSE06 single point with band energies (18 atoms, 12 k-points, bands at 5 k-points): 22 s on 16 vCPUs (AMD EPYC).", "r²SCAN+rVV10 single point with independent-particle optics (18 atoms, 48 k-points, 187 bands, k·p interpolation between the k-points): 2.6 min on 4 vCPUs (Intel Xeon).", "r²SCAN+rVV10 single point with independent-particle optics (18 atoms, 48 k-points, 1 k-point for the optics, 47 empty bands): 70 s on 4 vCPUs (Intel Xeon).", "Together these used 21 vCPU-minutes."]}}